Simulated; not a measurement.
{"formula": "AgPd2F5", "space_group": "C2/m", "property": "orbital make-up of the electronic states", "method": {"name": "r²SCAN, with Löwdin's projections of the states", "program": "our DFT code", "known_error": "In our tests on 61 crystals, our DFT code and VASP agreed within 0.05 eV on a centre and 1 point on a share nine times in ten, but another choice of orbitals often changes a share by 10 to 60% of itself, and typically moves a centre by 0.1 eV, or by 0.3 for an early metal's d and 0.7 for a metal's p."}, "notes": ["Our DFT code projects the states on free atoms' orbitals, made orthogonal by Löwdin's method, and our own script averages over energy, so counts and shares are approximate.", "A shell's centre is the mean energy of the middle 80% of its filled states, over all its element's atoms, and its marks are the means around their 10% and 90% points. Its count includes its share of the bonds, so a formally empty shell has one too.", "What a shell has below the lowest energy that is counted, as in the 2s bands of N, O and F, is left out, so its count can be short.", "Energies are from the valence-band top, and states are counted down to −12 eV. A shell may have gaps between its marks, so its centre is a mean and needn't be a level. Weight in a distant band can pull a mark far out, and the centre too.", "The shares of the highest filled and the lowest empty state are means over any states that are degenerate with them. Those within 0.3 eV can differ, since a flatter band nearby can outweigh that state.", "The rest of the states lies in shells that aren't named, such as most elements' outer s, or in no orbital, as between the atoms. Most metals' empty p shells aren't projected on, so their neighbours' counts and shares take in part of that weight.", "The remaining notes are on the crystal's structure and ground state.", "r²SCAN can choose the wrong magnetic order, or give one to a crystal that really has none."], "caution": "The crystal's structure or ground state is in some doubt; see the notes after the results.", "structure": {"cell": {"a": 11.661, "b": 7.066, "c": 6.093, "beta": 114.2}, "sites": [["Ag", "4i", 0.4157, 0, 0.6427], ["Pd", "2a", 0, 0, 0], ["Pd", "2c", 0, 0, 0.5], ["Pd", "4e", 0.25, 0.25, 0], ["F", "4i", 0.3636, 0, 0.0794], ["F", "8j", 0.1232, 0.197, 0.174], ["F", "8j", 0.1259, 0.2049, 0.6239]], "relaxed_in": "r²SCAN", "starting_structure": "a calculated one, made by putting other elements into a structure from the Materials Project or the Crystallography Open Database and relaxing it with the learned potential PET-OMat"}, "values": {"filled_shells": {"Ag 4d": {"electrons_per_atom": 9.9, "centre_eV": -2.29, "lower_mark_eV": -3.4, "upper_mark_eV": -1.8}, "Pd 4d": {"electrons_per_atom": 8.4, "centre_eV": -2.65, "lower_mark_eV": -6.5, "upper_mark_eV": -1.1}, "F 2p": {"electrons_per_atom": 5.6, "centre_eV": -5.27, "lower_mark_eV": -6.9, "upper_mark_eV": -2.6}}, "shares_within_0.3_eV_of_the_valence_band_top_percent": {"Pd 4d": 83, "F 2p": 12, "Ag 4d": 1, "the rest": 5}, "shares_within_0.3_eV_of_the_conduction_band_bottom_percent": {"Pd 4d": 70, "F 2p": 23, "Ag 4d": 1, "the rest": 7}, "shares_of_the_highest_filled_state_percent": {"Pd 4d": 82, "F 2p": 12, "the rest": 5}, "shares_of_the_lowest_empty_state_percent": {"Pd 4d": 71, "F 2p": 21, "Ag 4d": 1, "the rest": 6}}, "ground_state": {"method": "r²SCAN", "program": "our DFT code", "energy_above_hull_meV_per_atom": 56, "magnetic_order": "antiferromagnetic"}, "notes_on_the_results": {"notes": ["The remaining notes are on the crystal's structure and ground state.", "The crystal's relaxation began in space group Imma with 16 atoms in the primitive cell, and didn't keep that symmetry.", "Without a U, the gap in r²SCAN of a compound with moments on an open d shell can be several times too narrow."]}, "run_times": {"this_property": ["Our DFT code, r²SCAN single point with density of states (32 atoms, 5×5×5 k-mesh, 10×10×10 k-mesh for the density of states, spin-polarised): 3.0 min on 16 vCPUs (AMD EPYC)."]}}